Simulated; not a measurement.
{"formula": "TlTaS3", "space_group": "Pnma", "property": "the gap and the moments in a hybrid functional", "method": {"name": "a hybrid functional, starting from the crystal as relaxed in r²SCAN", "program": "dft", "settings": {"hybrid": "PBE0"}, "run_in": "PBE0", "as_run": ["The DFT code calculated the crystal as relaxed in r²SCAN, with no atom moved, in PBE0, which has 25% exact exchange at every range, with the rest of exchange and correlation from PBE."], "in_general": "Bands and any moments are made self-consistent in the hybrid from the ground state's magnetic order, with atoms held and without spin–orbit coupling. The less a crystal screens, the more exact exchange it needs. In our tests against 125 nonmagnetic solids' measured gaps, HSE06 was mostly nearer where PBE0 gave under 5 eV, which averaged 0.5 too wide. PBE0 was nearer above. Beyond 6.5 eV both fell short. The DFT code gives the levels and the moments, and our own scripts find the band edges among them.", "caveats": ["Spin–orbit coupling, which is left out, may narrow this gap. In our tests on 202 insulators with thallium, pooled over methods from PBE and r²SCAN to hybrids and G₀W₀, it took 0.15 eV off the gap in the median, and up to 1.0."]}, "notes": ["The DFT code calculated the crystal as relaxed in r²SCAN, with no atom moved, in PBE0, which has 25% exact exchange at every range, with the rest of exchange and correlation from PBE."], "values": {"band_gap_by_PBE0_in_eV": 1.76}, "structure": {"cell": {"a": 9.34, "b": 3.519, "c": 14.456}, "sites": [["Tl", "4c", 0.0253, 0.25, 0.1726], ["Ta", "4c", 0.3389, 0.25, 0.9305], ["S", "4c", 0.2461, 0.25, 0.7875], ["S", "4c", 0.3082, 0.25, 0.5], ["S", "4c", 0.479, 0.25, 0.0982]], "relaxed_in": "r²SCAN", "starting_structure": "a measured one from the Crystallography Open Database"}, "notes_on_the_results": {"notes": ["Band gap (PBE0): 1.76 eV, indirect, from a point near k = (0.08, 0, 0) to a point near k = (0.25, 0, 0). At their nearest, the two edges' k-points lie 0.11 Å⁻¹ apart. The least direct gap is 1.77 eV, at a point near k = (0.17, 0, 0). Spin–orbit coupling, which is left out, may narrow this gap. In our tests on 202 insulators with thallium, pooled over methods from PBE and r²SCAN to hybrids and G₀W₀, it took 0.15 eV off the gap in the median, and up to 1.0. r²SCAN's own gap is 0.72 eV, and its least direct gap is 0.74 eV. Here k is in the reciprocal axes of the conventional cell."]}, "run_times": {"this_calculation": ["PBE0 single point (20 atoms, 32 k-points): 24 s on 32 vCPUs (AMD EPYC).", "PBE0 single point with band energies (20 atoms, 32 k-points, bands at 5 k-points): 28 s on 32 vCPUs (AMD EPYC).", "Together these used 28 vCPU-minutes."]}}